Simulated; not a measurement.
{"material": "amorphous Al₀.₈Ca₀.₂O₁.₄ on GaN", "family": "amorphous insulators on GaN and silicon carbide", "design": {"channel": "GaN", "host": "Al", "guest": "Ca", "share": 0.2, "nitrogen": 0}, "what": "one cell of amorphous Al₀.₈Ca₀.₂O₁.₄", "formula": "Al40Ca10O70", "method": "Quenched from the melt with the learned potential PET-MAD, which also gave the vibrations, and relaxed with its cell in r²SCAN (our DFT code). The gap with vibrations is from one snapshot, so its difference from the gap at rest is noisy. A gap is at Γ. It passes over one filled level for every 20 anions, and up to as many empty ones that are spread over fewer than ten atoms. Our DFT code is version 0.2.0, and VASP is version 6.6.1, in our patched build r10. PET-MAD gives forces in two ways, as the gradient of its energy and by a quicker direct prediction, which needn't agree with it. This cell was quenched with the gradient, and the glasses in the method's own check against measurements with the direct forces. The optical permittivity is from r²SCAN in VASP.", "check_against_measurements": {"summary": "Barriers for holes were compared with 18 photoemission values from three groups, mostly of simple oxides on GaN. A change of insulator within one group's values was 0.63 eV off, against 1.03 eV for predicting no change, but among the metal oxides alone it was hardly better than predicting no change. Barriers for electrons failed the same check (1.6 eV off, no better than no change), and oxynitrides, the interface's own dipole and the other properties are unchecked.", "properties": {"barrier for holes": {"bar": "missed, with an error in a change of 0.63 eV, where 0.5 was allowed and predicting no change gives 1.03", "least_change_taken_as_resolved": "0.65 eV"}}, "failed": {"barrier for electrons": "an error in a change of 1.63 eV, against a bar of 0.50 and 1.60 for predicting no change"}}, "known_limit": "Against 12 measured cases on GaN and SiC, ten of this method's conduction edges were within about 0.8 eV, as often high as low. MgO's was about 3 eV too low, and that of an oxide of Al and Ti 1.5 eV too high. So a change in the barrier for electrons between insulators was no better than predicting none.", "caveats": ["By our own rule, a cell is partly crystallised if its cations' strongest Bragg peak is over half a perfect crystal's. Glassy ones have 0.15 to 0.4 of it, and some lie between.", "The hybrid's gaps of these glasses can miss those of real films by about 2 eV either way. Silica's is 9.9 eV against a measured 8.9 (Afanas'ev and Stesmans, 2000), and MgO's barriers on GaN are 2.3 eV for holes and 0.1 for electrons, against a measured 1.2 and 2.8 (Supardan and colleagues, 2019)."], "quench_ps": 13.8, "partly_crystallised": false, "density_g_cm3": 2.786, "optical_permittivity_zz": 2.647, "gap_ev": {"r2scan": 4.277, "hse06": 5.344, "dielectric_dependent_pbe0": 7.338, "dielectric_dependent_pbe0_with_vibrations": 7.084}, "cations": {"Al": {"anions_around": 4.25, "median_bond_angstrom": 1.776}, "Ca": {"anions_around": 5.7, "median_bond_angstrom": 2.427}}, "largest_force_left_ev_angstrom": 0.018, "structure_from_learned_potential": {"lattice_angstrom": [[11.592, 0.0, 0.0], [0.0, 11.592, 0.0], [0.0, 0.0, 11.592]], "sites_fractional": [["O", 0.9546, 0.5531, 0.9954], ["O", 0.8448, 0.8454, 0.4107], ["O", 0.5147, 0.25, 0.7647], ["O", 0.7656, 0.1564, 0.8037], ["Al", 0.812, 0.2947, 0.78], ["O", 0.6535, 0.2272, 0.1331], ["Al", 0.4095, 0.9485, 0.5465], ["O", 0.4201, 0.6934, 0.5915], ["Al", 0.5697, 0.3387, 0.6558], ["O", 0.2899, 0.6788, 0.0718], ["O", 0.467, 0.532, 0.426], ["O", 0.1387, 0.1207, 0.5262], ["Al", 0.51, 0.5764, 0.5672], ["O", 0.6808, 0.6584, 0.3057], ["Al", 0.0312, 0.8755, 0.8802], ["O", 0.4339, 0.2202, 0.0615], ["Al", 0.7035, 0.4852, 0.8417], ["Al", 0.9039, 0.9344, 0.3002], ["Al", 0.8002, 0.7591, 0.7886], ["Al", 0.0787, 0.1999, 0.0051], ["Ca", 0.7311, 0.9243, 0.5464], ["Ca", 0.1809, 0.3732, 0.2777], ["Al", 0.472, 0.3663, 0.3957], ["Al", 0.0422, 0.2115, 0.4558], ["O", 0.0789, 0.3517, 0.5143], ["Al", 0.1838, 0.8714, 0.6436], ["Ca", 0.8465, 0.1475, 0.1107], ["O", 0.0935, 0.8119, 0.0044], ["Al", 0.7922, 0.0178, 0.8565], ["O", 0.8292, 0.0608, 0.2803], ["O", 0.5466, 0.2966, 0.5135], ["Al", 0.5248, 0.138, 0.4567], ["O", 0.533, 0.766, 0.0459], ["O", 0.5847, 0.5455, 0.9034], ["Ca", 0.0237, 0.6788, 0.1547], ["O", 0.5506, 0.9006, 0.598], ["Al", 0.5852, 0.6948, 0.9222], ["Al", 0.4481, 0.1208, 0.7285], ["O", 0.3249, 0.5869, 0.7699], ["O", 0.7322, 0.9099, 0.7609], ["O", 0.3081, 0.1111, 0.784], ["O", 0.1444, 0.9289, 0.786], ["Al", 0.5546, 0.5748, 0.3031], ["Al", 0.9871, 0.4216, 0.6249], ["O", 0.9257, 0.6367, 0.3292], ["O", 0.585, 0.4256, 0.2838], ["O", 0.0546, 0.9697, 0.3258], ["O", 0.7941, 0.3815, 0.9112], ["O", 0.309, 0.4268, 0.1365], ["O", 0.0376, 0.5219, 0.7292], ["O", 0.4378, 0.1009, 0.5824], ["Al", 0.4162, 0.7492, 0.1347], ["Ca", 0.2842, 0.664, 0.4493], ["O", 0.0475, 0.9136, 0.573], ["O", 0.3693, 0.8288, 0.2492], ["O", 0.4872, 0.2224, 0.3236], ["O", 0.4688, 0.0377, 0.1634], ["O", 0.2192, 0.2207, 0.0658], ["O", 0.4813, 0.4619, 0.6681], ["Ca", 0.8108, 0.4867, 0.377], ["Al", 0.3853, 0.7352, 0.7382], ["Al", 0.8123, 0.732, 0.3102], ["Ca", 0.9768, 0.7314, 0.5288], ["O", 0.7782, 0.2939, 0.334], ["Al", 0.3254, 0.0931, 0.0867], ["O", 0.8902, 0.5152, 0.5534], ["Al", 0.3643, 0.4422, 0.7628], ["O", 0.1889, 0.5783, 0.2736], ["O", 0.1065, 0.2066, 0.8557], ["O", 0.8621, 0.825, 0.1949], ["O", 0.6577, 0.5664, 0.5499], ["O", 0.7963, 0.4372, 0.152], ["O", 0.6713, 0.0964, 0.4625], ["O", 0.2597, 0.0547, 0.2263], ["Ca", 0.5977, 0.1646, 0.9322], ["O", 0.8085, 0.7419, 0.6308], ["Al", 0.2314, 0.3824, 0.5429], ["Al", 0.8856, 0.4225, 0.0312], ["Al", 0.6977, 0.3457, 0.2168], ["Al", 0.109, 0.0837, 0.2296], ["O", 0.7258, 0.7531, 0.9232], ["O", 0.1608, 0.7248, 0.6315], ["O", 0.3172, 0.7986, 0.8667], ["Al", 0.5199, 0.1782, 0.1843], ["Al", 0.2413, 0.2442, 0.8044], ["O", 0.9487, 0.7545, 0.8263], ["Al", 0.9925, 0.6061, 0.8574], ["O", 0.2708, 0.3366, 0.6841], ["Al", 0.385, 0.9723, 0.2756], ["O", 0.9082, 0.1571, 0.4931], ["O", 0.9384, 0.9921, 0.8582], ["O", 0.733, 0.0291, 0.9945], ["Al", 0.3267, 0.3243, 0.0339], ["Al", 0.2141, 0.7333, 0.9526], ["O", 0.9716, 0.2992, 0.0442], ["Al", 0.1777, 0.5959, 0.7105], ["O", 0.2995, 0.9964, 0.9823], ["O", 0.2567, 0.906, 0.493], ["Ca", 0.0184, 0.1012, 0.7022], ["O", 0.3217, 0.3557, 0.8869], ["O", 0.1416, 0.6352, 0.8652], ["Ca", 0.7008, 0.863, 0.0795], ["O", 0.4543, 0.0004, 0.404], ["Al", 0.2935, 0.9555, 0.8394], ["O", 0.0788, 0.2113, 0.3084], ["O", 0.3399, 0.8949, 0.6869], ["O", 0.2152, 0.527, 0.5723], ["Al", 0.1266, 0.9839, 0.4648], ["O", 0.7006, 0.3848, 0.7188], ["Al", 0.576, 0.8976, 0.7461], ["Al", 0.7924, 0.1575, 0.3967], ["O", 0.798, 0.5878, 0.78], ["O", 0.9356, 0.3025, 0.7001], ["O", 0.5299, 0.7595, 0.7936], ["Al", 0.301, 0.5688, 0.1761], ["O", 0.5197, 0.0185, 0.8157], ["O", 0.3159, 0.3569, 0.4205], ["O", 0.0356, 0.0845, 0.098], ["O", 0.4428, 0.6164, 0.2121], ["Al", 0.7807, 0.5916, 0.6262]]}, "structure_after_r2scan": {"lattice_angstrom": [[11.615, -0.053, 0.003], [-0.053, 11.639, -0.091], [0.003, -0.091, 11.461]], "sites_fractional": [["O", 0.9543, 0.554, 0.9961], ["O", 0.8441, 0.8469, 0.4103], ["O", 0.5179, 0.249, 0.7674], ["O", 0.7702, 0.1557, 0.8009], ["Al", 0.8124, 0.295, 0.7779], ["O", 0.6537, 0.2262, 0.1317], ["Al", 0.4109, 0.9479, 0.5459], ["O", 0.4197, 0.6908, 0.5929], ["Al", 0.5685, 0.3396, 0.6586], ["O", 0.2904, 0.6764, 0.0716], ["O", 0.4672, 0.5273, 0.4274], ["O", 0.1365, 0.1224, 0.5252], ["Al", 0.5087, 0.5741, 0.5704], ["O", 0.6817, 0.6548, 0.3068], ["Al", 0.0325, 0.8776, 0.8823], ["O", 0.4338, 0.2201, 0.061], ["Al", 0.7078, 0.4859, 0.8446], ["Al", 0.9029, 0.9345, 0.2992], ["Al", 0.8017, 0.7625, 0.7893], ["Al", 0.08, 0.1998, 0.0036], ["Ca", 0.731, 0.9264, 0.5467], ["Ca", 0.1785, 0.3715, 0.2736], ["Al", 0.4706, 0.3639, 0.3955], ["Al", 0.0396, 0.2105, 0.4545], ["O", 0.0766, 0.3523, 0.5099], ["Al", 0.1846, 0.8704, 0.6416], ["Ca", 0.8492, 0.1515, 0.1133], ["O", 0.0946, 0.8144, 0.0071], ["Al", 0.7943, 0.0189, 0.8564], ["O", 0.8267, 0.0586, 0.2791], ["O", 0.5441, 0.296, 0.5149], ["Al", 0.5244, 0.1382, 0.4577], ["O", 0.534, 0.7666, 0.0496], ["O", 0.5911, 0.5477, 0.9083], ["Ca", 0.023, 0.682, 0.1524], ["O", 0.5507, 0.8996, 0.5975], ["Al", 0.5879, 0.6966, 0.9246], ["Al", 0.4504, 0.1199, 0.7314], ["O", 0.3224, 0.5876, 0.7725], ["O", 0.7328, 0.9106, 0.7602], ["O", 0.3102, 0.1101, 0.7854], ["O", 0.145, 0.9275, 0.7855], ["Al", 0.5546, 0.5719, 0.3043], ["Al", 0.9856, 0.4225, 0.6216], ["O", 0.9267, 0.6411, 0.3287], ["O", 0.5845, 0.4235, 0.2819], ["O", 0.0536, 0.9699, 0.3236], ["O", 0.7954, 0.3804, 0.9127], ["O", 0.3114, 0.4269, 0.1374], ["O", 0.0363, 0.5234, 0.7266], ["O", 0.4384, 0.0996, 0.5838], ["Al", 0.4159, 0.7484, 0.1366], ["Ca", 0.2825, 0.6593, 0.4515], ["O", 0.0486, 0.9132, 0.5718], ["O", 0.3639, 0.8309, 0.248], ["O", 0.4872, 0.2202, 0.3236], ["O", 0.4671, 0.0375, 0.1607], ["O", 0.2197, 0.2217, 0.0662], ["O", 0.4789, 0.4606, 0.6717], ["Ca", 0.8147, 0.4881, 0.3714], ["Al", 0.3854, 0.7348, 0.7403], ["Al", 0.8113, 0.7322, 0.3084], ["Ca", 0.9757, 0.7323, 0.5259], ["O", 0.7779, 0.2919, 0.335], ["Al", 0.3256, 0.0948, 0.0864], ["O", 0.8894, 0.5152, 0.5506], ["Al", 0.3579, 0.4429, 0.7613], ["O", 0.188, 0.5765, 0.2752], ["O", 0.1065, 0.2044, 0.8526], ["O", 0.8604, 0.8246, 0.1924], ["O", 0.6558, 0.5655, 0.5562], ["O", 0.8012, 0.4341, 0.1562], ["O", 0.6701, 0.0967, 0.4641], ["O", 0.2593, 0.0576, 0.2272], ["Ca", 0.6034, 0.1686, 0.9321], ["O", 0.8095, 0.7408, 0.6312], ["Al", 0.2297, 0.3798, 0.54], ["Al", 0.8889, 0.4222, 0.0323], ["Al", 0.6981, 0.3443, 0.2173], ["Al", 0.1086, 0.0828, 0.2271], ["O", 0.7266, 0.7585, 0.9243], ["O", 0.1613, 0.7235, 0.6268], ["O", 0.3171, 0.7994, 0.8685], ["Al", 0.5203, 0.177, 0.1828], ["Al", 0.2414, 0.2415, 0.8016], ["O", 0.9492, 0.757, 0.8275], ["Al", 0.9882, 0.6078, 0.8555], ["O", 0.2687, 0.3331, 0.6813], ["Al", 0.3826, 0.9736, 0.2741], ["O", 0.9074, 0.1524, 0.4934], ["O", 0.9396, 0.9922, 0.8574], ["O", 0.7353, 0.0332, 0.9952], ["Al", 0.3285, 0.3241, 0.0335], ["Al", 0.2136, 0.7345, 0.9544], ["O", 0.9757, 0.3009, 0.0446], ["Al", 0.176, 0.5973, 0.7104], ["O", 0.2943, 0.9969, 0.9832], ["O", 0.257, 0.9093, 0.4929], ["Ca", 0.0131, 0.1011, 0.6992], ["O", 0.3204, 0.3552, 0.8857], ["O", 0.1378, 0.6388, 0.8648], ["Ca", 0.6983, 0.8709, 0.083], ["O", 0.4561, 0.9996, 0.4023], ["Al", 0.2925, 0.9549, 0.8394], ["O", 0.0751, 0.2103, 0.3056], ["O", 0.3409, 0.8937, 0.6873], ["O", 0.2175, 0.5233, 0.5743], ["Al", 0.1272, 0.9847, 0.464], ["O", 0.7011, 0.385, 0.7198], ["Al", 0.5767, 0.8969, 0.747], ["Al", 0.7907, 0.1564, 0.3975], ["O", 0.8041, 0.5875, 0.7831], ["O", 0.9351, 0.3042, 0.6967], ["O", 0.5304, 0.7598, 0.7957], ["Al", 0.3008, 0.5684, 0.1773], ["O", 0.5227, 0.019, 0.8172], ["O", 0.3143, 0.3539, 0.4167], ["O", 0.0355, 0.0846, 0.0944], ["O", 0.4418, 0.6183, 0.2165], ["Al", 0.7818, 0.591, 0.6273]]}, "run_times": ["r²SCAN and HSE06 on the channel's crystal in our DFT code (4 atoms): 11 s on 16 vCPUs (Intel Xeon).", "melt and quench of the insulator on the channel with PET-MAD, 10 runs (309 atoms): 784 to 3,010 s each on 16 vCPUs (AMD EPYC, Intel Xeon).", "r²SCAN relaxation of the stack in our DFT code, 10 runs (399 atoms): 341 to 1,289 s each on 16 vCPUs (AMD EPYC, Intel Xeon).", "melt, quench and vibrations of the glass with PET-MAD, on its energy's gradient, 6 runs (120 atoms): 3,834 to 4,713 s each on 4 vCPUs (AMD EPYC, Intel Xeon).", "r²SCAN relaxation of the glass in our DFT code, 6 runs (120 atoms): 92 to 249 s each on 16 vCPUs (AMD EPYC, Intel Xeon).", "levels of the glass in our DFT code, once with HSE06 and twice with dielectric-dependent PBE0, 6 runs (120 atoms): 157 to 395 s each on 16 vCPUs (AMD EPYC, Intel Xeon)."]}